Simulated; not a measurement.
{"formula": "Cs2TaI2Cl4", "space_group": "I4/mmm", "property": "magnetic ground state among collinear orders", "method": {"name": "r²SCAN+rVV10", "program": "dft", "known_error": "On insulators without a U in our tests, it told rightly whether a magnet has a net moment or is an antiferromagnet in 124 of 135, missed measured ordered moments by 0.4 μB on average, and gave an order to 9 of 22 that really have none. Its competing phases and elements may have used any of our builds. Put on one zero, their energies agreed within 0.13 meV per atom in nine of ten, but about one magnetic run in fifty ended in another state."}, "notes": ["The moments are spins alone, and a site's is that within a sphere whose radius is about 0.4 of its atom's shortest bond. That holds only a third to three quarters of a 4d or 5d ion's spin.", "The values with spin–orbit coupling rest on a further run, with no atom moved and the spins started along c. All the others leave it out.", "Without a U, the gap in r²SCAN+rVV10 of a compound with moments on an open d shell can be several times too narrow.", "The magnetic orders were compared without spin–orbit coupling, which is strong on Ta, and can change which is lowest."], "caution": "Some of these results are doubtful; see the notes after them.", "structure": {"cell": {"a": 7.756, "c": 10.261}, "sites": [["Cs", "4d", 0, 0.5, 0.25], ["Ta", "2a", 0, 0, 0], ["I", "4e", 0, 0, 0.274], ["Cl", "8h", 0.2193, 0.2193, 0]], "relaxed_in": "r²SCAN+rVV10", "starting_structure": "a calculated one from the Alexandria database"}, "values": {"magnetic_order": "ferromagnetic", "kind_of_order_is_decided_in_this_method": false, "net_moment_μB_per_formula_unit": 1.0, "magnetisation_T": 0.038, "site_moments_μB": {"Ta": 0.55}, "with_spin_orbit": {"sizes_of_spin_moments_μB": {"Ta": 0.54}, "net_spin_moment_μB_per_formula_unit": 0.98}, "without_it_on_the_same_k_points": {"sizes_of_spin_moments_μB": {"Ta": 0.55}, "net_spin_moment_μB_per_formula_unit": 1.0}, "list_of_orders_from_another_structure_or_filling": [{"order": "spins opposed in half of the Ta–Ta pairs at 7.51 Å", "energy_meV_per_magnetic_atom": -0.1}, {"order": "parallel spins", "energy_meV_per_magnetic_atom": 0}, {"order": "spins opposed in all of the Ta–Ta pairs at 7.51 Å", "energy_meV_per_magnetic_atom": 1.3}]}, "ground_state": {"method": "r²SCAN+rVV10", "program": "dft", "energy_above_hull_meV_per_atom": 11}, "notes_on_the_results": {"notes": ["By their coarse meshes of k-points, the list's energies can be several meV off.", "The runs in the list of orders had another structure, spin state or filling of the orbitals than the ground state, so their energies don't measure the coupling of its spins.", "The magnetic order is undecided, since the lowest states are too close to rank with confidence. One of them has opposed spins and no net moment, and the values are for another. The spins lie 7.5 Å or more apart and hardly couple, so they would be paramagnetic at all but the lowest temperatures.", "No state is clearly lower than this one, of those found from nine collinear starts. The list's distances and energies, per Ta, are from rougher runs with fewer k-points, on one structure close to the final one. With the two compared states relaxed and with the full k-points, the best other state lies 0.1 meV per Ta lower. That is so slight that parallel spins are shown by convention.", "Parallel spins gain 70 meV per Ta on leaving the crystal's symmetry, under which the electrons share a degenerate level's orbitals equally. That comes from filling some of those orbitals rather than others, together with the distortion, and mostly from the filling if the atoms hardly move.", "A distortion to a lower symmetry strains the crystal by up to 0.3% and shifts atoms by up to 0.02 Å, which is averaged out in the structure that is given."]}}